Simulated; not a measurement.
{"formula": "Sc6Co2Sn", "space_group": "Immm", "property": "relaxed structure and formation energy", "method": {"name": "r²SCAN", "program": "dft", "known_error": "On magnetic metals in our tests, it missed measured formation enthalpies by 0.08 eV per atom and volumes by 2% on average. Its competing phases and elements may have used any of our builds. Put on one zero, their energies agreed within 0.13 meV per atom in nine of ten, but about one magnetic run in fifty ended in another state."}, "notes": ["A learned potential took the relaxation's first steps, and DFT finished it. No distortion of lower symmetry was looked for, except any that an order of spins or orbitals brings, so the crystal may be unstable against one.", "The values with spin–orbit coupling rest on a further run, with no atom moved and the spins started along c. All the others leave it out.", "The hull is built from a list of measured and predicted phases of these elements, in the same method. Most of those were relaxed by a learned potential and then loosely by DFT, which in a few left the potential's cell as it was.", "In our tests the cohesive energies of 22 transition metals missed by 0.4 eV per atom on average, and a compound carries its elements' errors in proportion.", "The states at the Fermi level are averaged over about 0.1 eV.", "A label such as Sc1 counts that element's sites, in the structure's order.", "The formation energy is relative to hcp Sc (ferromagnetic in r²SCAN, unlike the real metal; the moments lower that metal by about 40 meV per Sc atom), ferromagnetic fcc Co (lower in r²SCAN than its usual form) and grey Sn.", "Our list of phases has no other structure of this formula, so none was compared.", "r²SCAN puts the magnetic metals Cr, Fe and Co too low in energy beside many of their compounds, so one that has been made can seem unstable, most of all where that element is among its competing phases. In our tests, the formation energies of CoSb, Co₂P, Zr₂Co, HfCo₂, FeGe, FeSi and Cr₃Si lay about 0.1 to 0.2 eV per atom above measured ones, but those of Pt's alloys with Cr or Fe (CrPt₃, FePt, FePt₃ and Fe₃Pt) lay about as far below. r²SCAN puts grey tin, the reference for Sn, about 0.1 eV per atom too far below white tin, the metal (against the real difference in Mehl et al., arXiv:2010.07168). So a metal's formation energy can be about 0.1 eV too high for each Sn atom, as our fit to measured intermetallics also finds, with a wide scatter. That changes its energy above the hull only where elemental Sn is a competing phase."], "caution": "Some of these results are doubtful; see the notes after them.", "values": {"formation_energy_eV_per_atom": -0.345, "energy_above_hull_meV_per_atom": 17, "cohesive_energy_eV_per_atom": 4.44, "band_gap_eV": 0.0, "states_at_fermi_level_per_eV_per_atom": 0.55, "unenhanced_sommerfeld_coefficient_mJ_per_K2_per_mol_of_atoms": 1.3, "density_g_per_cm3": 4.63, "volume_Å3_per_atom": 20.19, "magnetic_order": "ferrimagnetic", "kind_of_order_is_decided_in_this_method": false, "net_moment_μB_per_formula_unit": 0.07, "formation_energy_with_spin_orbit_eV_per_atom": -0.346, "band_gap_with_spin_orbit_eV": 0.0, "states_at_fermi_level_with_spin_orbit_per_eV_per_atom": 0.55, "dimensions_of_bonding": 3, "is_polar": false, "nearest_neighbours_Å": {"Co–Co": 2.19, "Sc–Co": 2.46, "Sc–Sn": 2.9}, "neighbours": {"Sc1": "2 Co at 2.46 and 2.88 Å, 2 Sn at 2.90 and 3.10 Å and 8 Sc at 3.11 to 3.43 Å", "Sc2": "3 Co (1 at 2.54 and 2 at 2.72 Å), 10 Sc at 3.11 to 3.43 Å and 1 Sn at 3.17 Å", "Sc3": "3 Co (2 at 2.76 and 1 at 2.88 Å), 2 Sn at 3.02 and 3.38 Å and 9 Sc at 3.21 to 3.43 Å", "Co1": "8 Sc (2 at 2.46, 4 at 2.72 and 2 at 2.88 Å), 1 Co at 2.76 Å and 1 Sn at 3.09 Å", "Co2": "1 Co at 2.19 Å and 8 Sc (2 at 2.54, 4 at 2.76 and 2 at 2.88 Å)", "Sn1": "12 Sc (4 at 3.10, 4 at 3.17 and 4 at 3.38 Å) [icosahedron]", "Sn2": "8 Sc (4 at 2.90 and 4 at 3.02 Å) and 2 Co at 3.09 Å"}, "lowest_mixture_of_other_formulas": [{"formula": "Sc12Co5Sn", "space_group": "Immm", "share_of_atoms": 0.8, "formation_energy_eV_per_atom": -0.285, "structure_is_from": "Alexandria"}, {"formula": "Sc5Sn3", "space_group": "P6_3/mcm", "share_of_atoms": 0.133, "formation_energy_eV_per_atom": -0.753, "structure_is_from": "the Materials Project"}, {"formula": "Sc3Sn", "space_group": "P6_3/mmc", "share_of_atoms": 0.067, "formation_energy_eV_per_atom": -0.509, "structure_is_from": "the Materials Project"}], "energy_above_that_mixture_meV_per_atom": 17}, "structure": {"cell": {"a": 8.831, "b": 8.931, "c": 9.215}, "sites": [["Sc", "8l", 0, 0.2847, 0.2354], ["Sc", "8m", 0.1922, 0, 0.176], ["Sc", "8n", 0.2842, 0.3128, 0], ["Co", "4g", 0, 0.1545, 0], ["Co", "4i", 0, 0, 0.3814], ["Sn", "2b", 0, 0.5, 0.5], ["Sn", "2d", 0.5, 0, 0.5]], "relaxed_in": "r²SCAN", "before_relaxation": {"source": "a calculated one from the Alexandria database", "space_group": "Immm", "cell": {"a": 8.82, "b": 8.914, "c": 9.275}, "sites": [["Sc", "8l", 0, 0.2855, 0.2373], ["Sc", "8m", 0.1937, 0, 0.1772], ["Sc", "8n", 0.2837, 0.3125, 0], ["Co", "4g", 0, 0.1544, 0], ["Co", "4i", 0, 0, 0.3796], ["Sn", "2b", 0, 0.5, 0.5], ["Sn", "2d", 0.5, 0, 0.5]]}}, "notes_on_the_results": {"notes": ["The relaxed crystal is itself among the listed phases, one from Alexandria.", "The magnetic order is undecided, since the lowest states are too close to rank with confidence. DFT often gives a metal weak moments that the real one lacks, so this one's may not be real."]}, "run_times": {"relaxation_and_ground_state": ["The learned potential PET-OMat, first guess at the structure, which DFT may not use (18 atoms): 9 s on 4 vCPUs (Intel Xeon).", "r²SCAN single point, 2 runs (18 atoms): 21 s (96 k-points, light settings) and 42 s (3×3×3 k-mesh, spin-polarised) on 4 vCPUs (AMD EPYC).", "r²SCAN single point, 13 runs: from 17 s (18 atoms, 96 k-points, spin-polarised, light settings) to 4.5 min (36 atoms, 48 k-points, spin-polarised, light settings) on 16 vCPUs (AMD EPYC), summing to 15 min.", "r²SCAN relaxation (18 atoms, 108 k-points, spin-polarised, 5 steps): 55 s on 16 vCPUs (AMD EPYC).", "r²SCAN single point with band energies (18 atoms, 256 k-points, bands at 102 k-points, spin-polarised): 94 s on 16 vCPUs (AMD EPYC).", "r²SCAN single point with density of states (18 atoms, 4×4×4 k-mesh, 8×8×8 k-mesh for the density of states, spin-polarised): 52 s on 16 vCPUs (AMD EPYC).", "r²SCAN+SOC single point with density of states (18 atoms, 4×4×4 k-mesh, 8×8×8 k-mesh for the density of states): 1.8 min on 16 vCPUs (AMD EPYC).", "Together these used 5.5 vCPU-hours."]}}